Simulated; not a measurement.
{"formula": "Ba3SnO", "space_group": "Imma", "property": "lattice thermal conductivity", "of": {"temperature_K": 300}, "method": {"name": "the phonons' Boltzmann equation with three-phonon, four-phonon and isotope scattering but none by electrons, and wave-like tunnelling between branches, on forces from r²SCAN+rVV10", "program": "The DFT code, phono3py 4.13 and FourPhonon 1.3, with our own scripts for the force constants", "known_error": "In our test of r²SCAN near 300 K on 7 crystals with such strongly damped phonons, it was typically a factor of 1.4 from the measured value, and mostly too low. None of those was a metal or a magnet, or held hydrogen."}, "notes": ["The conductivity is a mean over directions, for the perfect lattice as it is at 0 K, whether or not that survives to this temperature.", "The force constants were fitted to the forces in 128 randomly displaced supercells, without the long-range forces of Born charges, which need a gap.", "The strongest bonds set the cubic forces' share, which says little of a loosely held atom.", "The carriers' medians are weighted by the heat that each mode carries, and that of the free path needn't be the product of the other two. These medians follow whichever modes still carry the heat, so more scattering can raise them.", "Branches are counted from the lowest at each wavevector.", "The phonons' mesh has 810 wavevectors, and a listed mode's share of the heat is that of all its equivalent wavevectors together. The modes nearest Γ also stand for the longer waves that the mesh misses, so their shares, and those of the lowest frequencies, depend on the mesh. The four-phonon rates are sampled at random, so the lifetime and share of a mode that is scattered mostly that way can be far off.", "Tunnelling between branches is in the conductivity, and is left out of the shares of the heat and of the medians.", "An element's sites are numbered in the order in which the structure lists them.", "The heat capacity and the diffusivity too are the vibrations' alone.", "The supercells' electrons are smeared by 0.2 eV, which weakens any anomaly that comes from the Fermi surface.", "Wavevectors q are in the reciprocal axes of the conventional cell. After ≡ comes the shortest equivalent one.", "The values leave out spin–orbit coupling."], "caution": "Some of these results are doubtful; see the notes after them.", "values": {"conductivity_W_per_m_K": 0.99, "conductivity_by_axis_W_per_m_K": {"a": 0.97, "b": 0.99, "c": 1.0}, "isotopically_pure_conductivity_W_per_m_K": 0.99, "conductivity_in_100_nm_grains_W_per_m_K": 0.94, "conductivity_by_axis_within_one_100_nm_grain_W_per_m_K": {"a": 0.92, "b": 0.93, "c": 0.96}, "frequency_below_which_heat_is_carried_in_100_nm_grains_cm-1": {"50%": 58, "90%": 237}, "percent_of_heat_by_the_lowest_three_branches_in_100_nm_grains": 22, "lattice_thermal_diffusivity_mm2_per_s": 0.79, "isochoric_heat_capacity_MJ_per_m3_K": 1.25, "heat_carriers": {"median_free_path_nm": 2.2, "median_speed_km_per_s": 1.6, "median_lifetime_ps": 1.7, "percent_of_heat_capacity_that_carries_half_the_heat": 14}, "frequency_below_which_heat_is_carried_cm-1": {"50%": 54, "90%": 235}, "percent_of_heat_by_frequency_cm-1": {"0 to 50": 47, "50 to 100": 23, "100 to 150": 9, "150 to 200": 2, "200 to 250": 13, "250 to 300": 6}, "percent_of_heat_by_branch": {"1": 4, "2": 9, "3": 10, "4": 7, "5": 6, "6": 14, "7 to 30": 50}, "modes_that_carry_the_most_heat": [{"branch": 6, "at": "q = (0, 1/5, 1/9)", "equivalent_wavevectors": 4, "frequency_cm-1": 29, "speed_km_per_s": 3.5, "lifetime_ps": 9.3, "percent_of_heat": 1.5}, {"branch": 6, "at": "q = (1/9, 1/5, 1/9)", "equivalent_wavevectors": 8, "frequency_cm-1": 33, "speed_km_per_s": 3.2, "lifetime_ps": 5.6, "percent_of_heat": 1.3}, {"branch": 6, "at": "q = (1/9, 1/5, 0)", "equivalent_wavevectors": 4, "frequency_cm-1": 29, "speed_km_per_s": 3.4, "lifetime_ps": 8.3, "percent_of_heat": 1.3}, {"branch": 6, "at": "q = (1/9, 0, 1/9)", "equivalent_wavevectors": 4, "frequency_cm-1": 25, "speed_km_per_s": 3.4, "lifetime_ps": 8.6, "percent_of_heat": 1.2}, {"branch": 6, "at": "q = (0, 1/5, 0)", "equivalent_wavevectors": 2, "frequency_cm-1": 22, "speed_km_per_s": 3.4, "lifetime_ps": 11, "percent_of_heat": 1.1}, {"branch": 2, "at": "q = (0, 1/5, 0)", "equivalent_wavevectors": 2, "frequency_cm-1": 14, "speed_km_per_s": 2.1, "lifetime_ps": 26, "percent_of_heat": 1.1}, {"branch": 6, "at": "q = (1/9, 0, 0)", "equivalent_wavevectors": 2, "frequency_cm-1": 18, "speed_km_per_s": 3.3, "lifetime_ps": 10, "percent_of_heat": 0.7}, {"branch": 2, "at": "q = (0, 0, 1/9)", "equivalent_wavevectors": 2, "frequency_cm-1": 11, "speed_km_per_s": 2.2, "lifetime_ps": 23, "percent_of_heat": 0.7}], "heat_capacity_weighted_anharmonic_linewidth_percent_of_frequency": 7.3, "cubic_forces_at_classical_thermal_displacements_percent_of_harmonic": 18, "four_phonon_percent_of_heat_carrying_phonons_scattering": 17, "tunnelling_percent_of_conductivity": 18}, "structure": {"cell": {"a": 7.686, "b": 10.868, "c": 7.695}, "sites": [["Ba", "4e", 0, 0.25, 0.0211], ["Ba", "8g", 0.25, 0.5106, 0.25], ["Sn", "4e", 0, 0.25, 0.5002], ["O", "4a", 0, 0, 0]], "relaxed_in": "r²SCAN+rVV10", "starting_structure": "a guess, made by putting other elements into another crystal's structure, and relaxing or resizing it with learned potentials"}, "ground_state": {"method": "r²SCAN+rVV10", "program": "dft", "energy_above_hull_meV_per_atom": 0, "magnetic_order": "none"}, "notes_on_the_results": {"notes": ["In r²SCAN+rVV10 the crystal has no gap, or one of under 0.1 eV. Heat that electrons carry, which is most of a good metal's, is left out, and so is their scattering of phonons. In our test, InAs, InSb and black phosphorus, whose calculated gaps are under 0.1 eV, came within 13% of their measured conductivities. Cu, TiC and θ-TaN came within 15% of the lattice's part in published calculations that have that scattering, but W was 4 times as high. Al was about 2 to 3.5 times as high as published even without it. TiN, HfN, TaC and NbC, which were checked for their high values, were 4 to 9 times as high as published lattice parts.", "The conductivity would be 21% higher without four-phonon scattering, and 2% lower in the relaxation-time approximation.", "Our own correction for the longest sound waves, which phono3py's mesh samples poorly, gives 4% of the conductivity.", "The grains' walls are taken to scatter every phonon. The conductivity in grains includes 0.17 W/(m K) of tunnelling, which was calculated again with the walls' scattering added to the modes' widths. The values by axis within one grain include tunnelling.", "Tunnelling isn't calculated again for the mean values without four-phonon scattering and with one isotope of each element, but is held at 0.17 W/(m K).", "By the fitted force constants, the lowest optical mode at Γ is 3 cm⁻¹, with 100% of its kinetic energy on Ba (100% on Ba2); and the lowest mode of the waves that double the cell, at the zone-boundary point q = (0, 0, 1) ≡ (0, 1, 0), is 19 cm⁻¹, with 99% of its kinetic energy on Ba (99% on Ba2). Under 40 cm⁻¹ the fit can be off by tens of cm⁻¹, and can hide a weak instability. A mode can be low because its atoms are heavy, so these shares needn't show which atom is held most loosely.", "At 300 K its phonons are strongly damped. Heat then also shifts their frequencies, which is left out, and can change the value by a third or more.", "The fitted force constants give no imaginary phonon.", "Its harmonic spectrum, by frozen waves, leaves it unsettled whether any mode is imaginary. The lowest came out at 4i cm⁻¹ at Γ.", "The remaining notes are on the crystal's structure and ground state.", "The crystal's relaxation began in space group Pnma with 20 atoms in the primitive cell, and ended within 0.03 Å of the higher symmetry of space group Imma.", "The ground state's bands, in r²SCAN+rVV10, touch or overlap only slightly, and that functional can close a real gap."]}, "run_times": {"this_property": ["Drawing of randomly displaced supercells: 1 s on 4 vCPUs (AMD EPYC).", "r²SCAN+rVV10 single point, 132 runs: from 14 s (30 atoms, 24 k-points) to 72 s (50 atoms, 36 k-points) on 16 vCPUs, summing to 64 min.", "phono3py and FourPhonon, phonon Boltzmann transport with three-phonon scattering and randomly sampled four-phonon processes, after a fit of force constants to given forces (10 atoms, 810 three-phonon q-points): 5.4 min on 16 vCPUs (AMD EPYC).", "Together these used 18 vCPU-hours."]}}